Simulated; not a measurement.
{"formula": "TiNb12Al3", "space_group": "Pmmm", "property": "optical response and colour of a metal", "method": {"name": "r²SCAN", "program": "dft", "known_error": "In our tests on 21 metals, its reflectance near 633 nm missed the measured one by 4 percentage points in the median, but by 19 to 28 in copper, TiN and AuAl₂, and in an earlier test by 38 in VN."}, "notes": ["The spectrum is that of independent particles, without local fields or spin–orbit coupling. The free electrons' damping isn't calculated, but taken as 0.1 eV. The transitions between bands are smeared by 0.1 eV, and their lifetimes, which would smooth peaks and dips, are left out.", "A reflectance is a flat surface's at normal incidence, and the colour is that of its mirror reflection in daylight. They and ε are means over polarisations. The film is free-standing and has that mean ε, and the sunlight is AM1.5G. The sphere is far smaller than the wavelength, and a value for a range is a mean over photon energy.", "The lowest plasmon is taken as the first energy at which ε₁ rises through zero with an ε₂ under 2, or under 5 if that zero is sharp. The strongest peak of energy loss can lie far higher. Over 8 eV ε₁ often grazes zero, so the plasmon can be many eV wide, and another zero could have counted. Its energy hasn't been tested against measurement."], "values": {"unscreened_plasma_energy_of_free_electrons_eV": 3.0, "polarisation_of_plasmon_and_onset": "none, as they are those of the mean ε", "lowest_plasmon_eV": 19.22, "interband_onset_eV": null, "reflectance_percent": {"450 nm": 57, "550 nm": 60, "633 nm": 62, "650 nm": 63}, "permittivity_at_633_nm": {"ε1": -5.4, "ε2": 28}, "interband_ε2": {"0.5 eV": 121, "0.75 eV": 70, "1 eV": 53, "1.25 eV": 46, "1.5 eV": 36, "2 eV": 27, "3 eV": 19, "5 eV": 11}, "plasmonic_quality_−ε1/ε2_at_633_nm": 0.19, "colour_CIELAB": {"L*": 82, "a*": 0, "b*": 3, "C*": 3}, "sunlight_absorbed_by_an_opaque_piece_percent": 34, "daylight_through_a_10_nm_film_percent": 17, "width_of_hyperbolic_range_eV": 0.0, "absorption_of_a_small_sphere_in_water_um2_per_um3": {"400 to 700 nm": 12, "700 to 1350 nm": 3.6}, "mean_interband_ε2_from_800_to_2500_nm": 60}, "structure": {"cell": {"a": 5.183, "b": 5.214, "c": 10.38}, "sites": [["Ti", "1a", 0, 0, 0], ["Nb", "2k", 0.2499, 0.5, 0], ["Nb", "2l", 0.2427, 0.5, 0.5], ["Nb", "2s", 0.5, 0, 0.1262], ["Nb", "2s", 0.5, 0, 0.3772], ["Nb", "4u", 0, 0.2465, 0.2517], ["Al", "1c", 0, 0, 0.5], ["Al", "2t", 0.5, 0.5, 0.2512]], "relaxed_in": "r²SCAN", "starting_structure": "a calculated one from the Alexandria database"}, "ground_state": {"method": "r²SCAN", "program": "dft", "energy_above_hull_meV_per_atom": 16, "magnetic_order": "none"}, "notes_on_the_results": {"notes": ["With the transitions between bands, the lowest plasmon lies at 19.22 eV, where the mean ε₁ rises through zero and ε₂, with the free electrons' part, is 0.44.", "The mean ε₂ of the transitions between bands is already over 1 at 0.3 eV, the lowest energy that is looked at, so no onset is given. A clear window, in which it stays under 1 just above the plasmon, is looked for only where the plasmon lies under 5 eV.", "At 633 nm, depending on the polarisation, it reflects 63% along a, 61% along b and 63% along c, a contrast of 2 points.", "The absorption of a small sphere of it in water has no strong, clear peak between 0.5 and 5 eV, but rises to 47 μm² per μm³ by 5 eV. The sphere's plasmon needs ε₁ near −3.5 and a small ε₂."]}, "run_times": {"this_property": ["r²SCAN single point with independent-particle optics (16 atoms, 216 k-points, 239 bands, k·p interpolation between the k-points): 4.6 min on 4 vCPUs (AMD EPYC)."]}}